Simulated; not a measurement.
{"formula": "SrCoF6", "space_group": "R-3", "property": "effective masses", "method": {"name": "r²SCAN+U without spin–orbit coupling or phonons, as the bare bands' conductivity masses, averaged over each edge's carriers at 300 K", "program": "The DFT code and BoltzTraP2 26.3.1"}, "notes": ["A carrier's mass is the harmonic mean over directions.", "The distance to the next band is the least at one k-point, among the states within 0.1 eV of the edge.", "A density-of-states mass is that of one band with both spins which would hold as many carriers.", "The moments are held in their order, which a real crystal may have lost at 300 K. Another order, even of nearly the same energy, can halve or double a heavy mass.", "These masses can depend strongly on the U, and with the same U two codes differed by a quarter in one of our tests. Real carriers in such a crystal may hop as small polarons, which are left out.", "Coordinates of k are in the reciprocal axes of the conventional cell.", "The remaining notes are on the crystal's structure and ground state.", "In our tests on five chlorides and bromides, the gap in r²SCAN with a U was up to 1.5 eV too narrow. We have tested no fluoride, whose gap may be several eV too narrow.", "r²SCAN+U can choose the wrong magnetic order, or give one to a crystal that really has none."], "caution": "Some of these results are doubtful; see the notes after them.", "structure": {"cell": {"a": 5.166, "c": 14.229}, "sites": [["Sr", "3a", 0, 0, 0], ["Co", "3b", 0, 0, 0.5], ["F", "18f", -0.0524, 0.2522, 0.5722]], "relaxed_in": "r²SCAN+U (U = 2.3 eV on Co)", "starting_structure": "a guess, made by putting other elements into a structure that a learned potential had relaxed, and scaling its cell"}, "values": {"electron_mass_mₑ": 10, "electron_masses_by_direction_mₑ": {"in the ab plane": 10, "along c": 11}, "electron_density_of_states_mass_mₑ": 4.6, "effective_density_of_conduction_states_at_300_K_per_cm3": 2.4e+20, "conduction_bottom_at": "Γ", "distance_to_the_next_conduction_band_of_its_spin_eV": 1.2, "distance_to_the_conduction_bottom_of_the_other_spin_eV": 0.56, "hole_mass_mₑ": 6.3, "hole_masses_by_direction_mₑ": {"in the ab plane": 5.0, "along c": 13}, "hole_density_of_states_mass_mₑ": 7.8, "effective_density_of_valence_states_at_300_K_per_cm3": 5.5e+20, "valence_top_at": "zone-boundary point k = (0.5, 0, 0.5)", "distance_to_the_next_valence_band_of_its_spin_eV": 0.04, "distance_to_the_valence_top_of_the_other_spin_eV": 0.41}, "ground_state": {"method": "r²SCAN+U", "program": "dft", "energy_above_hull_meV_per_atom": 38, "magnetic_order": "ferromagnetic", "kind_of_order_is_decided_in_this_method": false}, "notes_on_the_results": {"notes": ["The gap of these bands, 2.11 eV, is well under HSE06's, 3.72, but HSE06 can overstate the gaps of such compounds, so either may be the nearer.", "The remaining notes are on the crystal's structure and ground state.", "The crystal's relaxation moved far from the starting structure.", "The crystal lies 38 meV per atom above another structure of this formula, one built by analogy with a form of SrNiF₆, in space group R-3m.", "The magnetic order is undecided, since the lowest states are too close to rank with confidence.", "The gap depends on the order: in r²SCAN+U and on the same k-points, another state, with opposed spins and no net moment, has a gap that is 0.15 eV wider."], "on_the_method": {"known_error": "We have no test on magnets or on bands as narrow as its electrons' and holes', whose masses depend strongly on the functional and the U, and whose real carriers often hop as small polarons."}}, "run_times": {"this_property": ["r²SCAN+U single point with band energies, 5 runs (8 atoms, 8×8×8 k-mesh, spin-polarised): from 8 s (bands at 28 k-points) to 16 s (bands at 320 k-points) on 16 vCPUs (AMD EPYC), summing to 60 s.", "BoltzTraP2, band interpolation and Boltzmann transport (8 atoms, 4 bands, 367 irreducible k-points): 6 s on 4 vCPUs (AMD EPYC).", "Together these used 16 vCPU-minutes."]}}